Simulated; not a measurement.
{"formula": "Ca5Sb3O", "space_group": "I4/mcm", "property": "electric field gradients and quadrupole couplings", "method": {"name": "r²SCAN+rVV10", "program": "dft", "known_error": "In our tests on 74 crystals, 83 quadrupole couplings of various elements lay typically 10% from the measured ones, and within 25% four times in five, though small ones can be far off."}, "notes": ["The gradients are for atoms at rest. Vzz is the tensor's principal value of largest size. A coupling is the size of eQVzz/h, for the isotope's tabulated quadrupole moment Q (Stone, IAEA, INDC(NDS)-0833, 2021). A site's number counts its element's sites in the structure's order.", "Spin–orbit coupling is left out, which can move the gradients at and beside Sb. In our tests it moved some heavy elements' by next to nothing, and Bi's in Bi₂Se₃ by over half."], "caution": "Some of these results are doubtful; see the notes after them.", "structure": {"cell": {"a": 8.186, "c": 14.391}, "sites": [["Ca", "4c", 0, 0, 0], ["Ca", "16l", 0.1473, 0.6473, 0.153], ["Sb", "4a", 0, 0, 0.25], ["Sb", "8h", 0.3536, 0.8536, 0], ["O", "4b", 0, 0.5, 0.25]], "relaxed_in": "r²SCAN+rVV10", "starting_structure": "a calculated one from the Alexandria database"}, "values": {"sites": {"Ca1": {"Vzz_1e21_V_per_m2": 3.48, "asymmetry": 0.0, "isotope": "43Ca", "quadrupole_coupling_size_MHz": 3.43, "highest_NQR_line_MHz": 0.735}, "Ca2": {"Vzz_1e21_V_per_m2": -4.89, "asymmetry": 0.15, "isotope": "43Ca", "quadrupole_coupling_size_MHz": 4.82, "highest_NQR_line_MHz": 1.03}, "Sb1": {"Vzz_1e21_V_per_m2": 0.39, "asymmetry": 0.0, "Vzz_axis": "along c (towards a neighbouring Ca)", "isotope": "121Sb", "quadrupole_coupling_size_MHz": 5.09, "highest_NQR_line_MHz": 1.53}, "Sb2": {"Vzz_1e21_V_per_m2": 24.1, "asymmetry": 0.16, "Vzz_axis": "at right angles to c (towards a neighbouring Sb)", "isotope": "121Sb", "quadrupole_coupling_size_MHz": 316, "highest_NQR_line_MHz": 94.4}, "O": {"Vzz_1e21_V_per_m2": -0.42, "asymmetry": 0.0, "isotope": "17O", "quadrupole_coupling_size_MHz": 0.26, "highest_NQR_line_MHz": 0.078}}}, "ground_state": {"method": "r²SCAN+rVV10", "program": "dft", "energy_above_hull_meV_per_atom": 32, "magnetic_order": "none"}, "notes_on_the_results": {"notes": ["By Löwdin's projections, Sb1's p orbital along the axis of Vzz holds 1.44 electrons, and the two across it 1.43 each on average; Sb2's p orbital along the axis of Vzz holds 1.18 electrons, and the two across it 1.45 each on average. These counts move charge from anions to cations, so they compare only between sites with like neighbours, and to about 0.03 electron. In our tests such counts followed large changes of a gradient, but not always those of about 10%.", "At Ca1, Ca2 and O, a coarser mesh of k-points may change the gradient by up to a quarter, or by 0.04 × 10²¹ V/m² where it is small."]}, "run_times": {"this_property": ["r²SCAN+rVV10 single point with electric field gradients, 2 runs (18 atoms): 18 s (200 k-points) and 20 s (432 k-points) on 16 vCPUs (AMD EPYC).", "r²SCAN+rVV10 single point (18 atoms, 6×6×6 k-mesh): 20 s on 16 vCPUs (AMD EPYC).", "Together these used 15 vCPU-minutes."]}}